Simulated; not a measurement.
{"formula": "Cr3Rh4Ge", "space_group": "I4/mmm", "property": "orbital make-up of the electronic states", "method": {"name": "r²SCAN, with Löwdin's projections of the states", "program": "our DFT code", "known_error": "In our tests on 61 crystals, our DFT code and VASP agreed within 0.05 eV on a centre and 1 point on a share nine times in ten, but another choice of orbitals often changes a share by 10 to 60% of itself, and typically moves a centre by 0.1 eV, or by 0.3 for an early metal's d and 0.7 for a metal's p."}, "notes": ["Our DFT code projects the states on free atoms' orbitals, made orthogonal by Löwdin's method, and our own script averages over energy, so counts and shares are approximate.", "A shell's centre is the mean energy of the middle 80% of its filled states, over all its element's atoms, and its marks are the means around their 10% and 90% points. Its count includes its share of the bonds, so a formally empty shell has one too.", "Energies are from the Fermi level, and states are counted down to −12 eV, or −17 for Cr 3d, Ge 4s and Ge 4p. A shell may have gaps between its marks, so its centre is a mean and needn't be a level. Weight in a distant band can pull a mark far out, and the centre too.", "Densities of states are of both spins, and are converged to about 5%, except beside narrow peaks and in dips. Those at the Fermi level are averaged over about 0.1 eV, so beside a steep edge they take in its tail.", "The rest of the states lies in shells that aren't named, such as most elements' outer s, or in no orbital, as between the atoms. Most metals' empty p shells aren't projected on, so their neighbours' counts and shares take in part of that weight.", "The remaining notes are on the crystal's structure and ground state.", "r²SCAN puts the magnetic metals Cr, Fe and Co too low in energy beside many of their compounds, so one that has been made can seem unstable, most of all where that element is among its competing phases.", "r²SCAN can give a metal moments that are too large, or that the real one lacks, and can choose the wrong order.", "r²SCAN's large moments on Cr made several metals' volumes over 5% too large in our tests."], "structure": {"cell": {"a": 3.917, "c": 14.227}, "sites": [["Cr", "2a", 0, 0, 0], ["Cr", "4e", 0, 0, 0.2512], ["Rh", "8g", 0, 0.5, 0.1218], ["Ge", "2b", 0, 0, 0.5]], "relaxed_in": "r²SCAN", "starting_structure": "a calculated one from the Alexandria database"}, "values": {"filled_shells": {"Cr 3d": {"electrons_per_atom": 4.9, "centre_eV": -1.91, "lower_mark_eV": -4.3, "upper_mark_eV": -0.4}, "Rh 4d": {"electrons_per_atom": 8.3, "centre_eV": -2.79, "lower_mark_eV": -4.8, "upper_mark_eV": -0.8}, "Ge 4s": {"electrons_per_atom": 1.4, "centre_eV": -9.28, "lower_mark_eV": -10.8, "upper_mark_eV": -1.6}, "Ge 4p": {"electrons_per_atom": 2.8, "centre_eV": -4.4, "lower_mark_eV": -6.2, "upper_mark_eV": -1.0}}, "states_at_the_fermi_level_per_eV_per_atom": 0.72, "mean_states_per_eV_per_atom_in_ranges_from_the_fermi_level": {"−1.5 to 0 eV": 1.31, "−0.3 to 0 eV": 0.92, "0 to 0.3 eV": 0.51, "0 to 1.5 eV": 0.46}, "shares_at_the_fermi_level_percent": {"Cr 3d": 43, "Rh 4d": 39, "Ge 4p": 4, "Ge 4s": 1, "the rest": 13}, "states_at_the_fermi_level_per_eV_per_atom_of_its_element": {"Cr 3d": 0.82, "Rh 4d": 0.56, "Ge 4s": 0.068, "Ge 4p": 0.21}}, "ground_state": {"method": "r²SCAN", "program": "our DFT code", "energy_above_hull_meV_per_atom": 7, "magnetic_order": "antiferromagnetic"}, "notes_on_the_results": {"notes": ["Within 1.5 eV of the Fermi level the density of states, per eV and atom and averaged over about 0.1 eV, is highest (1.72) at −0.70 eV. Within 1.5 eV of the Fermi level it is lowest (0.22) at +1.35 eV."]}, "run_times": {"this_property": ["Our DFT code, r²SCAN single point with density of states (16 atoms, 243 k-points, 1,445-point k-mesh for the density of states, spin-polarised): 32 s on 16 vCPUs (AMD EPYC)."]}}